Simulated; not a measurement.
{"formula": "Tl3OsBr7", "space_group": "P1", "property": "refractive index and optical absorption", "method": {"name": "r²SCAN+rVV10 by independent particles, moved to HSE06's gap, without excitons, local fields, phonons or spin–orbit coupling", "program": "dft", "known_error": "We have no test on magnets, and in our tests on 54 other crystals with direct gaps over 1.2 eV, it missed the refractive index measured below the gap by 3% on average."}, "notes": ["Spin–orbit coupling, which is left out, may change the gap and this spectrum.", "The onsets share the error of HSE06's gap. In our one test on a magnet of a 4d or 5d metal HSE06's gap was about 2 eV wider than the measured one, and in 44 magnetic insulators of 3d metals it missed by 0.7 eV on average.", "The remaining notes are on the crystal's structure and ground state.", "Without a U, the gap in r²SCAN+rVV10 of a compound with moments on an open d shell can be several times too narrow.", "The magnetic orders were compared without spin–orbit coupling, which is strong on Os, and can change which is lowest.", "r²SCAN+rVV10 can choose the wrong magnetic order, or give one to a crystal that really has none."], "caution": "Some of these results are doubtful; see the notes after them.", "values": {"refractive_index_at_long_wavelengths": 2.42, "electronic_permittivity": 5.85, "refractive_index_at_589_nm": 2.67, "refractive_index_at_589_nm_by_polarisation": {"at 33° from a": 2.38, "at 41° from c": 2.61, "at 46° from b": 2.99}, "birefringence_at_long_wavelengths": 0.295, "birefringence_at_589_nm": 0.605, "abbe_number": null, "onset_of_direct_absorption_at_1_per_μm_eV": 1.36, "onset_above_band_gap_eV": 0.08, "onset_of_direct_absorption_at_10_per_μm_eV": 1.42, "direct_absorption_at_589_nm_per_μm": 2.8, "efficiency_of_an_ideal_solar_cell_0.5_μm_thick_by_direct_absorption_percent": 28.2}, "structure": {"cell": {"a": 6.148, "b": 7.1, "c": 8.258, "alpha": 78.29, "beta": 72.78, "gamma": 77.83}, "sites": [["Tl", "1a", 0, 0, 0], ["Tl", "1a", 0.0531, 0.8658, 0.5559], ["Tl", "1a", 0.5187, 0.4048, 0.772], ["Os", "1a", 0.0265, 0.4382, 0.2769], ["Br", "1a", 0.0902, 0.3587, 0.5739], ["Br", "1a", 0.3134, 0.1473, 0.1857], ["Br", "1a", 0.3301, 0.6374, 0.1778], ["Br", "1a", 0.5368, 0.9479, 0.7818], ["Br", "1a", 0.7227, 0.238, 0.3741], ["Br", "1a", 0.7379, 0.7286, 0.3702], ["Br", "1a", 0.9593, 0.5149, 0.9819]], "relaxed_in": "r²SCAN+rVV10", "starting_structure": "a calculated one from the Alexandria database"}, "ground_state": {"method": "r²SCAN+rVV10", "program": "dft", "energy_above_hull_meV_per_atom": 53, "magnetic_order": "antiferromagnetic"}, "notes_on_the_results": {"notes": ["Every transition is moved up by 0.94 eV, which makes the least direct gap 1.36 eV, as in HSE06. The band gap in HSE06 is 1.29 eV, and without phonons nothing is absorbed between the two.", "The transition across r²SCAN+rVV10's least direct gap is forbidden or nearly so: its Kane energy 2|p|²/m is under 0.01 eV. No transition at that point up to 3.0 eV higher has a mean Kane energy of 1 eV. But absorption is strong just above that gap, so the transition across the least direct gap doesn't describe the edge.", "Some polarisation reaches 1 per μm at 1.36 eV, and at 2.10 eV all of them do, a spread of 0.74 eV. The first polarisation lies at 14° from a and the last at 40° from a, 54° apart. In between, the strongest absorption falls back to 1.3 per μm, at 1.68 eV.", "Up to 8 eV, the mean ε₂, smoothed by 0.1 eV, has 5 peaks, of which the lowest in energy and the most prominent are 2.1 at 1.5 eV, 2.7 at 3.0 eV, 7.3 at 6.0 eV and 7.0 at 6.8 eV.", "Light of 589 nm lies above the direct gap, so the index there is the real part of a complex one, which we haven't tested and which can change fast with the wavelength. The mean index doesn't rise from 656 nm to 486, where it is 2.49 and 2.40, so it has no Abbe number.", "Sunlight (AM1.5G) offers 36.2 mA/cm² above the band gap of 1.29 eV, of which a film 500 nm thick on a mirror, with no reflection at its front, absorbs 31.1 by direct transitions. With only the radiative loss of a perfect absorber with that gap, a film's efficiency would be 28.2%. That is as uncertain as the absorption near the edge.", "The shift exceeds the gap that it corrects, so the strength of the absorption near the edge is uncertain. Where that absorption is strong, the index is uncertain too, even at long wavelengths. In a magnet one shift for all transitions is crude, and those within an ion's own shell, which colour many such crystals, are missing. With Tl, spin–orbit coupling could lower the edge by anything from almost nothing to about 1.2 eV, and no value from this spectrum is corrected for that. If p, d or f levels of Tl and Os form a band edge, spin–orbit coupling mixes them, which can brighten a weak or forbidden transition, though not one that parity forbids, and can shrink the spread between polarisations.", "The remaining notes are on the crystal's structure and ground state.", "The crystal's relaxation began in space group Cm with 11 atoms in the primitive cell, and didn't keep that symmetry."]}, "run_times": {"this_property": ["HSE06 single point with band energies (22 atoms, 16 k-points, bands at 6 k-points, spin-polarised): 2.6 min on 32 vCPUs (Intel Xeon).", "r²SCAN+rVV10 single point with independent-particle optics (22 atoms, 64 k-points, 230 bands, k·p interpolation between the k-points, spin-polarised): 3.4 min on 16 vCPUs (Intel Xeon).", "r²SCAN+rVV10 single point with independent-particle optics (22 atoms, 64 k-points, 1 k-point for the optics, 39 empty bands, spin-polarised): 2.5 min on 16 vCPUs (Intel Xeon).", "Together these used 3.0 vCPU-hours."]}}